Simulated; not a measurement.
{"fragment": "CO2", "formula": "CO2", "face": "Ru(0001)", "about": "Part of a network of reactions for the thermal atomic layer deposition of Ru on itself. The slab was cut from the crystal at rev-vdW-DF2's lattice (a = 2.711, c = 4.276 Å), and is 6.4 Å thick, with its lowest 50% of atoms held. In rev-vdW-DF2's tests of this slab with Cl, CO and an adatom, a finer k-mesh than the energies' moved an energy of adsorption by up to 0.01 eV (0.5%), a wider cell (where the site was the same) by 0.01 eV (0.6%), and more held layers by 0.07 eV (3.3%), where the percentages are of those energies' mean size.", "method": "Plane-wave PAW DFT. rev-vdW-DF2 made the structures and vibrations, from starts that learned potentials proposed, and r²SCAN+rVV10, optB88-vdW and RPBE are single points on those structures. optB88-vdW is close kin to rev-vdW-DF2, so their agreement shows little, and RPBE has no dispersion, so it binds large fragments too weakly. A star marks what is adsorbed. Each fragment is alone in its cell on a clean face, where a film that grows is crowded and rough. Energies are electronic, with no zero-point energy unless they say so. The slab is Ru64, with its lowest 32 atoms held, in a cell of 1.02 nm² by 22.5 Å, with a dipole correction. Its k-mesh is 2×2 shifted for structures and 3×3 shifted for energies, which are extrapolated from a Gaussian smearing of 0.2 eV. Each energy had a search for lower electronic states. rev-vdW-DF2's also tested for a magnet, and the other methods have spin only where it found one. Free molecules and solids were relaxed in rev-vdW-DF2 too, in cells and meshes of their own, and each method has one cutoff for them and the slab. Atoms count as bonded within 1.22 times the sum of their covalent radii plus 0.1 Å, and hollows of different stacking aren't told apart. Wavenumbers are with the slab held still, so by the reduced mass the stretch of a bond to one of its atoms is too low, by up to about half where that atom is much the lighter.", "search": "The learned potential PET-MAD relaxed 48 starts, which were made by docking it at random sites. It then tried 32 changes to the lowest. Another learned potential relaxed 48 more starts. DFT relaxed 5 of the proposed structures.", "known_errors": ["Against 9 binding energies of H, O and small molecules on Ru, Rh and Ir, derived from measurements, the mean absolute error was 0.33 eV (29% of the mean size) in rev-vdW-DF2, 0.49 (43%) in r²SCAN+rVV10, 0.33 (29%) in optB88-vdW and 0.29 (25%) in RPBE. In rev-vdW-DF2, all of them were too strong. RPBE's error is mostly that of NH₃ and two alkanes, which it binds too weakly or not at all. In rev-vdW-DF2, 7 differences between them of over 0.2 eV (0.61 on average) were 25% off, and 100% had the right sign. So rev-vdW-DF2 missed our pass mark (0.2 eV and 25%, with differences under 50% off and 85% right in sign). Trends between faces are barely tested. No measured case had a halogen, a precursor or a large ligand, or was on Mo or a compound.", "A random 75 early fragments were searched again, about three times as hard and from another seed. In rev-vdW-DF2 that found a state over 0.1 eV lower (3% of a mean formation energy) in 6 of them, by at most 0.8 eV. The larger ones among them had had about 50 to 65 starts on PET-MAD, where later ones have 112."], "adsorption_energy_eV": {"reaction": "CO2(g) → CO2*", "rev-vdW-DF2": -0.5, "r²SCAN+rVV10": -0.74, "optB88-vdW": -0.45, "RPBE": 0.37, "range": "1.11 eV, 216% of their mean size (0.29 eV without RPBE)", "signs": "differ, but only by RPBE's"}, "formation_energy_eV": {"reaction": "2 H2O(g) + CH4(g) → CO2* + 4 H2(g)", "rev-vdW-DF2": 1.48, "r²SCAN+rVV10": 1.58, "optB88-vdW": 1.42, "RPBE": 2.39, "range": "0.97 eV, 56% of their mean size (0.16 eV without RPBE)", "signs": "agree"}, "desorption": {"about": "Whole, by detailed balance with an ideal gas, assuming that every collision sticks with no barrier, on 15 sites a nm². It may react sooner. The adsorbate's atoms vibrate harmonically on a rigid slab, with imaginary modes and those under 50 cm⁻¹ raised to that, which understates the entropy of what is loosely bound.", "°C": [200, 300, 400], "rev-vdW-DF2_zero_point_change_on_adsorbing_eV": -0.02, "free_energy_of_adsorption_at_10_Pa_eV": {"rev-vdW-DF2": [0.64, 0.88, 1.12], "r²SCAN+rVV10": [0.4, 0.64, 0.88], "optB88-vdW": [0.69, 0.93, 1.17]}, "log10_rate_constant_per_s": {"rev-vdW-DF2": [10.9, 11.8, 12.4], "r²SCAN+rVV10": [8.4, 9.7, 10.6], "optB88-vdW": [11.4, 12.2, 12.8], "range": [3.0, 2.5, 2.2]}, "unbound_at_this_structure_or_too_weakly_bound_for_a_rate_in": ["RPBE"]}, "in_rev-vdW-DF2": {"bonded": "O to 1 Ru (×2); C to 3 Ru", "bonds_to_the_slab_Å": {"O1–Ru(s)": [2.12], "C2–Ru(s)": [2.09, 2.36, 2.36], "O3–Ru(s)": [2.12]}, "own_bonds_Å": {"O1–C2": 1.3, "C2–O3": 1.3}, "bader_charge_e": -0.87, "bader_charges_e": {"O1": -1.02, "C2": 1.17, "O3": -1.02}, "work_function_eV": {"clean": 5.3, "with_it": 5.66}, "d_band_centre_of_the_bonded_atoms_when_clean_eV": -1.46, "largest_move_of_a_slab_atom_Å": 0.07, "wavenumbers_cm-1": "106 173 192 291 332 450 677 1081 1289", "poses_and_their_eV_above_it_on_the_structures_mesh": [["O to 1 Ru (×2); C to 3 Ru", 0.0], ["O to 1 Ru (×2); C to 2 Ru", 0.16], ["no bond to the slab", 0.32]], "structure_Å": "O1 0.00 0.00 2.05; C2 0.96 0.76 1.63; O3 1.14 1.97 2.05; Ru(s) -0.61 0.04 0.02; Ru(s) 2.15 0.07 0.06; Ru(s) 0.80 2.48 0.02"}, "run_times": ["a search for a fragment's poses with the learned potential PET-MAD (67 atoms): 136 s on 16 vCPUs (AMD EPYC).", "relaxations with a learned potential, and not DFT (67 atoms): 7 s on one shared H100.", "rev-vdW-DF2 relaxation of a slab, 6 runs (64 to 67 atoms): 29 to 127 s each on 16 vCPUs (AMD EPYC).", "rev-vdW-DF2 single point on a slab, with a search for lower electronic states, 3 runs (64 to 67 atoms): 16 to 310 s each on 16 vCPUs (AMD EPYC).", "r²SCAN+rVV10 single point on a slab, with a search for lower electronic states, 2 runs (64 to 67 atoms): 130 to 135 s each on 16 vCPUs (AMD EPYC).", "optB88-vdW single point on a slab, with a search for lower electronic states, 2 runs (64 to 67 atoms): 32 to 44 s each on 16 vCPUs (AMD EPYC).", "RPBE single point on a slab, with a search for lower electronic states, 2 runs (64 to 67 atoms): 24 to 44 s each on 16 vCPUs (AMD EPYC).", "rev-vdW-DF2 force constants of an adsorbate by finite differences in the DFT code (67 atoms): 182 s on 16 vCPUs (AMD EPYC)."]}